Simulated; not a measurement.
{"formula": "Y2Te4O11", "space_group": "C2/c", "property": "relaxed structure and formation energy", "method": {"name": "r²SCAN", "program": "our DFT code", "known_error": "On oxides and halides in our tests, it missed measured formation enthalpies by 0.07 eV per atom and volumes by 1% on average. Its competing phases and elements may have used one too. Put on one zero, their energies agreed within 0.13 meV per atom in nine of ten, but about one magnetic run in fifty ended in another state."}, "notes": ["A learned potential took the relaxation's first steps, and DFT finished it. No distortion of lower symmetry was looked for, except any that an order of spins or orbitals brings, so the crystal may be unstable against one.", "The values with spin–orbit coupling rest on a further run, with no atom moved. All the others leave it out. In our tests on six compounds, our DFT code and VASP differed by 0.01 eV per atom on average in the coupling's effect on the formation energy.", "The hull is built from a list of measured and predicted phases of these elements, in the same method. Most of those were relaxed by a learned potential and then loosely by DFT, which in a few left the potential's cell as it was.", "In our tests the cohesive energies of 22 transition metals missed by 0.4 eV per atom on average, and a compound carries its elements' errors in proportion.", "A label such as Te1 counts that element's sites, in the structure's order.", "The formation energy is relative to hcp Y (ferromagnetic in r²SCAN, unlike the real metal; the moments lower that metal by about 40 meV per Y atom), trigonal Te and O₂ molecules.", "Our list of phases has no other structure of this formula, so none was compared.", "The gap in r²SCAN is typically 20 to 30% too narrow, by our tests."], "structure": {"cell": {"a": 12.41, "b": 5.129, "c": 16.137, "beta": 105.62}, "sites": [["Y", "8f", 0.1188, 0.2487, 0.0367], ["Te", "8f", 0.121, 0.2206, 0.6985], ["Te", "8f", 0.1287, 0.2194, 0.3744], ["O", "4e", 0, 0.652, 0.25], ["O", "8f", 0.0242, 0.0813, 0.5959], ["O", "8f", 0.0707, 0.3906, 0.4553], ["O", "8f", 0.1464, 0.4444, 0.1671], ["O", "8f", 0.2075, 0.0448, 0.9465], ["O", "8f", 0.2468, 0.0642, 0.6263]], "relaxed_in": "r²SCAN", "before_relaxation": {"source": "a calculated one from the Materials Project", "space_group": "C2/c", "cell": {"a": 12.381, "b": 5.116, "c": 16.089, "beta": 105.75}, "sites": [["Y", "8f", 0.1189, 0.2484, 0.0366], ["Te", "8f", 0.1218, 0.2205, 0.6991], ["Te", "8f", 0.1278, 0.219, 0.3734], ["O", "4e", 0, 0.6508, 0.25], ["O", "8f", 0.0242, 0.0819, 0.5961], ["O", "8f", 0.0706, 0.3903, 0.455], ["O", "8f", 0.1467, 0.4434, 0.1675], ["O", "8f", 0.2075, 0.0441, 0.9462], ["O", "8f", 0.2472, 0.0646, 0.6271]]}}, "values": {"formation_energy_eV_per_atom": -1.995, "energy_above_hull_meV_per_atom": 0, "cohesive_energy_eV_per_atom": 4.85, "band_gap_eV": 3.82, "gap_is_direct": false, "least_direct_gap_eV": 3.94, "density_g_per_cm3": 5.8, "volume_Å3_per_atom": 14.55, "magnetic_order": "none", "formation_energy_with_spin_orbit_eV_per_atom": -1.982, "band_gap_with_spin_orbit_eV": 3.79, "least_direct_gap_with_spin_orbit_eV": 3.91, "dimensions_of_bonding": 3, "is_polar": false, "nearest_neighbours_Å": {"Te–O": 1.84, "Y–O": 2.25}, "neighbours": {"Y": "8 O at 2.25 to 2.53 Å", "Te1": "4 O (3 at 1.84 to 2.01 and 1 at 2.33 Å)", "Te2": "3 O (1 at 1.87, 1 at 1.88 and 1 at 1.90 Å) [TeO₃ trigonal pyramid]", "O1": "2 Te at 2.01 Å (142° apart)", "O2, O3 and O5": "1 Te at 1.87 to 1.90 Å and 2 Y at 2.25 to 2.53 Å", "O4": "1 Te at 1.84 Å and 1 Y at 2.27 Å", "O6": "2 Te at 1.90 and 2.33 Å and 1 Y at 2.44 Å"}, "shortest_distances_of_other_pairs_Å": {"Y–Y": 3.75}, "lowest_mixture_of_other_formulas": [{"formula": "Y2Te5O13", "space_group": "P-1", "share_of_atoms": 0.84, "formation_energy_eV_per_atom": -1.857, "structure_is_from": "the Materials Project"}, {"formula": "Y2TeO6", "space_group": "P2_12_12_1", "share_of_atoms": 0.151, "formation_energy_eV_per_atom": -2.789, "structure_is_from": "the Materials Project"}, {"formula": "Te", "share_of_atoms": 0.008}], "energy_above_that_mixture_meV_per_atom": -12}, "notes_on_the_results": {"notes": ["Through its 8 O, Y shares edges with 3 Y and 1 Te, and corners with 7 Te. Through its 4 O, Te1 shares an edge with 1 Y, and corners with 2 Y and 2 Te (Te–O–Te 117 to 142°). Through its 3 O, Te2 shares corners with 5 Y and 1 Te (Te–O–Te 117°).", "The relaxed crystal is itself among the listed phases, one from the Materials Project, and the Materials Project or the COD lists a sample in its space group.", "No moments survive from a start with parallel spins.", "The band gap is indirect, from Γ to a point near k = (1, 0.4, 0). The least direct gap lies at a point near k = (1, 0.4, 0). Here k is in the reciprocal axes of the conventional cell."]}, "run_times": {"relaxation_and_ground_state": ["The learned potential PET-MAD, first guess at the structure, which DFT may not use (34 atoms): 17 s on 4 vCPUs (AMD EPYC).", "Our DFT code, r²SCAN single point, 3 runs (34 atoms): from 14 s (15 k-points) to 41 s (108 k-points) on 4 vCPUs, summing to 90 s.", "Our DFT code, r²SCAN relaxation (34 atoms, 25 k-points, 7 steps): 4 s on one H100 GPU.", "Our DFT code, r²SCAN single point with band energies, 2 runs (34 atoms, 25 k-points): 12 s (bands at 23 k-points) and 20 s (bands at 48 k-points) on 16 vCPUs (AMD EPYC).", "Our DFT code, r²SCAN+SOC single point with band energies (34 atoms, 15 k-points, bands at 12 k-points): 23 s on 16 vCPUs (AMD EPYC).", "Together these used 22 vCPU-minutes and 4 s of an H100."]}}